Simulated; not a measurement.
{"formula": "La3Pt2CuIn3", "space_group": "P-62m", "property": "electron–phonon coupling and superconductivity", "method": {"name": "Harmonic phonons and their coupling to the electrons by linear response in PBEsol, with spin–orbit coupling, and then the isotropic Eliashberg equations, with an assumed μ* of 0.13, the conventional value (arXiv:cond-mat/9604124), which we take at the phonons' root mean square energy", "program": "dft", "known_error": "In our tests on 11 heavy superconductors it gave 0.4 to 3.4 times the measured transition temperatures, and typically 0.8 times."}, "notes": ["The mesh of phonons stands for a supercell 12 Å wide. The electrons' smearing of 0.4 eV, with which the phonons were calculated, can hide a weak charge-density wave. For the sums over the Fermi surface, the phonons and their coupling were interpolated onto a much denser mesh.", "With an eighth of the points on the mesh for the Fermi surface, λ comes out within 1%. The full mesh's density of states is within 3% of the converged one. The phonons' own mesh wasn't refined. At q = (0, 0, 0.5) and q = (0.5, 0, 0.5) in the reciprocal axes of the cell that is given, where a distortion would double the primitive cell, the phonons are merely interpolated, so an instability there could be missed.", "A transition temperature of zero means that none was found down to 0.1 K.", "It's in PBEsol since we don't run r²SCAN's linear response with spin–orbit coupling."], "caution": "Some of these results are doubtful; see the notes after them.", "structure": {"cell": {"a": 7.811, "c": 4.057}, "sites": [["La", "3f", 0.4192, 0, 0], ["Pt", "2d", "1/3", "2/3", 0.5], ["Cu", "1a", 0, 0, 0], ["In", "3g", 0.7595, 0, 0.5]], "relaxed_in": "r²SCAN", "starting_structure": "a calculated one from the Open Quantum Materials Database"}, "values": {"electron_phonon_coupling_lambda": 0.36, "lambda_by_the_element_that_moves": {"La": 0.12, "Pt": 0.09, "Cu": 0.03, "In": 0.11}, "three_lowest_branches_share_of_lambda_percent": 19, "most_strongly_coupled_share_of_the_zone_that_gives_half_of_lambda_percent": 44, "superconducting_temperature_K": 0.0, "superconducting_temperature_at_other_mu_star_K": {"0.10": 0.24, "0.16": 0}, "superconducting_temperature_anisotropic_K": 0.0, "sommerfeld_coefficient_with_phonon_enhancement_mJ_per_K2_per_mol_of_formula_units": 16, "states_of_both_spins_at_fermi_level_per_eV_per_atom": 0.54, "plasma_energy_eV": 3.3, "root_mean_square_fermi_speed_1e6_m_per_s": 0.42, "coupling_weighted_logarithmic_mean_phonon_energy_meV": 10, "coupling_weighted_root_mean_square_phonon_energy_meV": 12, "lambda_times_mean_square_phonon_energy_meV2": 52, "phonon_energy_below_which_half_of_lambda_lies_meV": 10, "highest_phonon_energy_meV": 23}, "ground_state": {"method": "r²SCAN", "program": "dft", "energy_above_hull_meV_per_atom": 0, "magnetic_order": "none"}, "notes_on_the_results": {"notes": ["The values aren't for the structure given, but for the one to which it relaxes again in PBEsol without spin–orbit coupling, where its volume is 3.7% smaller and its cell's proportions change by 3%."]}, "run_times": {"this_property": ["PBEsol single point, 2 runs (9 atoms): 10 s (54 k-points) and 40 s (588 k-points) on 4 vCPUs (Intel Xeon).", "PBEsol relaxation (9 atoms, 225 k-points, 5 steps): 32 s on 4 vCPUs (Intel Xeon).", "PBEsol+SOC DFPT electron–phonon coupling with its ground state, Boltzmann resistivity and Eliashberg equations (9 atoms, 324 k-points, 12-point q-mesh, 6,144-point fine k- and q-mesh): 41 min on 60 vCPUs (Intel Xeon).", "Together these used 41 vCPU-hours."]}}